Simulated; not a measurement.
{"formula": "NiGeTe4", "space_group": "P2/m", "property": "optical response and colour of a metal", "method": {"name": "r²SCAN+rVV10", "program": "dft", "known_error": "In our tests on 21 metals, its reflectance near 633 nm missed the measured one by 4 percentage points in the median, but by 19 to 28 in copper, TiN and AuAl₂, and in an earlier test by 38 in VN."}, "notes": ["The spectrum is that of independent particles, without local fields or spin–orbit coupling. The free electrons' damping isn't calculated, but taken as 0.1 eV. The transitions between bands are smeared by 0.1 eV, and their lifetimes, which would smooth peaks and dips, are left out.", "A reflectance is a flat surface's at normal incidence, and the colour is that of its mirror reflection in daylight. They and ε are means over polarisations. The film is free-standing and has that mean ε, and the sunlight is AM1.5G. The sphere is far smaller than the wavelength, and a value for a range is a mean over photon energy. The dip is the lowest clear local minimum from 390 to 750 nm, and its place is only rough.", "Local fields would change ε most for light polarised perpendicular to its layers.", "The lowest plasmon is taken as the first energy at which ε₁ rises through zero with an ε₂ under 2, or under 5 if that zero is sharp. The strongest peak of energy loss can lie far higher. Over 8 eV ε₁ often grazes zero, so the plasmon can be many eV wide, and another zero could have counted. Its energy hasn't been tested against measurement."], "values": {"unscreened_plasma_energy_of_free_electrons_eV": 3.82, "least_unscreened_plasma_energy_over_polarisations_eV": 3.72, "polarisation_of_plasmon_and_onset": "none, as they are those of the mean ε", "lowest_plasmon_eV": 17.82, "interband_onset_eV": null, "reflectance_percent": {"450 nm": 47, "550 nm": 50, "633 nm": 57, "650 nm": 58}, "permittivity_at_633_nm": {"ε1": -5.1, "ε2": 16}, "dip_in_reflectance": {"wavelength_nm": 390, "reflectance_percent": 43}, "interband_ε2": {"0.5 eV": 41, "0.75 eV": 38, "1 eV": 34, "1.25 eV": 37, "1.5 eV": 29, "2 eV": 15, "3 eV": 11, "5 eV": 6.6}, "plasmonic_quality_−ε1/ε2_at_633_nm": 0.33, "colour_CIELAB": {"L*": 76, "a*": 3, "b*": 4, "C*": 5}, "sunlight_absorbed_by_an_opaque_piece_percent": 42, "daylight_through_a_10_nm_film_percent": 31, "width_of_hyperbolic_range_eV": 0.0, "absorption_of_a_small_sphere_in_water_um2_per_um3": {"400 to 700 nm": 18, "700 to 1350 nm": 4.8}, "mean_interband_ε2_from_800_to_2500_nm": 36}, "structure": {"cell": {"a": 6.37, "b": 3.872, "c": 6.654, "beta": 110.89}, "sites": [["Ni", "1a", 0, 0, 0], ["Ge", "1f", 0, 0.5, 0.5], ["Te", "2m", 0.2621, 0, 0.7798], ["Te", "2n", 0.2434, 0.5, 0.2266]], "relaxed_in": "r²SCAN+rVV10", "starting_structure": "a calculated one from the Alexandria database"}, "ground_state": {"method": "r²SCAN+rVV10", "program": "dft", "energy_above_hull_meV_per_atom": 88, "magnetic_order": "none"}, "notes_on_the_results": {"notes": ["The free electrons' plasma energy is 3.82 eV (4.0 nearly perpendicular to the bc plane, 3.7 at 5° from c and 3.7 along b). The mean ε₁ first rises through zero at 0.90 eV, but with an ε₂ of 37 that is too damped to count as a plasmon. The lowest zero that is sharp, or has little loss, is the plasmon at 17.82 eV.", "Up to 8 eV, the mean ε₂ of the transitions between bands has a local peak of 14 at 3.5 eV. It is already over 1 at 0.3 eV, the lowest energy that is looked at, so no onset is given. A clear window, in which it stays under 1 just above the plasmon, is looked for only where the plasmon lies under 5 eV.", "At 633 nm, by axis, ε is −12 + 17i at 41° from a, −2.9 + 14i along b and −0.82 + 15i at 20° from c. Depending on the polarisation, the reflectance runs from 50 to 67%, a contrast of 17 points.", "The absorption of a small sphere of it in water has no strong, clear peak between 0.5 and 5 eV, but rises to 80 μm² per μm³ by 5 eV. The sphere's plasmon needs ε₁ near −3.5 and a small ε₂.", "From 2.01 eV to 4.04 eV, ε₁ is negative for one polarisation and positive for another, and that is the widest of several such stretches. But to count as hyperbolic it has to be larger in size than ε₂ in both, and no such range is 0.05 eV wide. Within that stretch it comes nearest at 3.12 eV, where ε is −4.7 + 12i at 19° from a and 4.4 + 9.9i along b."]}, "run_times": {"this_property": ["r²SCAN+rVV10 single point with independent-particle optics (6 atoms, 384 k-points, 192-point k-mesh for the optics, 97 bands, k·p interpolation between the k-points): 2.5 min on 4 vCPUs (Intel Xeon)."]}}